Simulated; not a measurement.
{"formula": "CuMg30TiO32", "space_group": "P4/mmm", "property": "electric field gradients and quadrupole couplings", "method": {"name": "r²SCAN+U (U = 1.4 eV on Ti)", "program": "dft", "known_error": "In our tests on 74 crystals, none a known magnet or with a U, 83 quadrupole couplings lay typically 10% from the measured ones, but small ones can be far off, and in four salts with nearly degenerate d orbitals Fe's Mössbauer splittings were mostly 1.6 to 3 times too large."}, "notes": ["The gradients are for atoms at rest. Vzz is the tensor's principal value of largest size. A coupling is the size of eQVzz/h, for the isotope's tabulated quadrupole moment Q (Stone, IAEA, INDC(NDS)-0833, 2021). A site's number counts its element's sites in the structure's order.", "The gradients are those of the magnetic state, whose order, uneven filling of the orbitals or slight distortion can give a site a gradient or an asymmetry that the structure's symmetry forbids. Where it makes a site's atoms differ, the largest is given. An NQR line leaves out the hyperfine field of that order, which would split it.", "The remaining notes are on the crystal's structure and ground state.", "r²SCAN binds monovalent Cu in oxides too weakly against divalent Cu and the metal, by about 0.1 eV for each Cu atom in our test against measurement. So it makes Cu₂O unstable against CuO and Cu, though the real one is stable.", "r²SCAN+U can choose the wrong magnetic order, or give one to a crystal that really has none.", "A U can give moments to a compound with one d electron that really has none, as it does the metal SrVO₃, and VO₂, whose ions really pair."], "caution": "Some of these results are doubtful; see the notes after them.", "structure": {"cell": {"a": 8.433, "c": 8.438}, "sites": [["Cu", "1a", 0, 0, 0], ["Mg", "1c", 0.5, 0.5, 0], ["Mg", "1d", 0.5, 0.5, 0.5], ["Mg", "2e", 0, 0.5, 0.5], ["Mg", "2f", 0, 0.5, 0], ["Mg", "4j", 0.2483, 0.2483, 0], ["Mg", "4k", 0.2514, 0.2514, 0.5], ["Mg", "8s", 0.2517, 0, 0.245], ["Mg", "8t", 0.2501, 0.5, 0.2489], ["Ti", "1b", 0, 0, 0.5], ["O", "2g", 0, 0, 0.2684], ["O", "2h", 0.5, 0.5, 0.2509], ["O", "4i", 0, 0.5, 0.2523], ["O", "4l", 0.2611, 0, 0], ["O", "4m", 0.2512, 0, 0.5], ["O", "4n", 0.2514, 0.5, 0], ["O", "4o", 0.2502, 0.5, 0.5], ["O", "8r", 0.2491, 0.2491, 0.2503]], "relaxed_in": "r²SCAN+U (U = 1.4 eV on Ti)", "starting_structure": "a calculated one from the Materials Project"}, "values": {"sites": {"Cu": {"Vzz_1e21_V_per_m2": 4.29, "asymmetry": 0.0, "Vzz_axis": "along c (towards a neighbouring O)", "isotope": "63Cu", "quadrupole_coupling_size_MHz": 22.8, "highest_NQR_line_MHz": 11.4}, "Mg1": {"Vzz_1e21_V_per_m2": 0.34, "asymmetry": 0.0, "isotope": "25Mg", "quadrupole_coupling_size_MHz": 1.64, "highest_NQR_line_MHz": 0.493}, "Mg2": {"Vzz_1e21_V_per_m2": -0.093, "asymmetry": 0.0, "isotope": "25Mg", "quadrupole_coupling_size_MHz": 0.449, "highest_NQR_line_MHz": 0.135}, "Mg3": {"Vzz_1e21_V_per_m2": -0.35, "asymmetry": 0.58, "isotope": "25Mg", "quadrupole_coupling_size_MHz": 1.7, "highest_NQR_line_MHz": 0.484}, "Mg4": {"Vzz_1e21_V_per_m2": -1.53, "asymmetry": 0.17, "isotope": "25Mg", "quadrupole_coupling_size_MHz": 7.35, "highest_NQR_line_MHz": 2.19}, "Mg5": {"Vzz_1e21_V_per_m2": -0.21, "asymmetry": 0.35, "isotope": "25Mg", "quadrupole_coupling_size_MHz": 1.02, "highest_NQR_line_MHz": 0.3}, "Mg6": {"Vzz_1e21_V_per_m2": -0.099, "asymmetry": 0.9, "isotope": "25Mg", "quadrupole_coupling_size_MHz": 0.477, "highest_NQR_line_MHz": 0.128}, "Mg7": {"Vzz_1e21_V_per_m2": 0.29, "asymmetry": 0.38, "isotope": "25Mg", "quadrupole_coupling_size_MHz": 1.39, "highest_NQR_line_MHz": 0.405}, "Mg8": {"Vzz_1e21_V_per_m2": 0.121, "asymmetry": 0.39, "isotope": "25Mg", "quadrupole_coupling_size_MHz": 0.584, "highest_NQR_line_MHz": 0.17}, "Ti": {"Vzz_1e21_V_per_m2": 1.35, "asymmetry": 0.0, "isotope": "49Ti", "quadrupole_coupling_size_MHz": 8.04, "highest_NQR_line_MHz": 1.72}, "O1": {"Vzz_1e21_V_per_m2": -0.27, "asymmetry": 0.0, "isotope": "17O", "quadrupole_coupling_size_MHz": 0.167, "highest_NQR_line_MHz": 0.05}, "O2": {"Vzz_1e21_V_per_m2": -0.169, "asymmetry": 0.0, "isotope": "17O", "quadrupole_coupling_size_MHz": 0.105, "highest_NQR_line_MHz": 0.031}, "O3": {"Vzz_1e21_V_per_m2": 0.22, "asymmetry": 0.48, "isotope": "17O", "quadrupole_coupling_size_MHz": 0.135, "highest_NQR_line_MHz": 0.039}, "O4": {"Vzz_1e21_V_per_m2": 0.77, "asymmetry": 0.2, "isotope": "17O", "quadrupole_coupling_size_MHz": 0.476, "highest_NQR_line_MHz": 0.142}, "O5": {"Vzz_1e21_V_per_m2": -0.95, "asymmetry": 0.97, "isotope": "17O", "quadrupole_coupling_size_MHz": 0.589, "highest_NQR_line_MHz": 0.157}, "O6": {"Vzz_1e21_V_per_m2": 0.33, "asymmetry": 0.72, "isotope": "17O", "quadrupole_coupling_size_MHz": 0.206, "highest_NQR_line_MHz": 0.057}, "O7": {"Vzz_1e21_V_per_m2": -0.071, "asymmetry": 0.05, "isotope": "17O", "quadrupole_coupling_size_MHz": 0.044, "highest_NQR_line_MHz": 0.013}, "O8": {"Vzz_1e21_V_per_m2": 0.197, "asymmetry": 0.33, "isotope": "17O", "quadrupole_coupling_size_MHz": 0.122, "highest_NQR_line_MHz": 0.036}}}, "ground_state": {"method": "r²SCAN+U", "program": "dft", "energy_above_hull_meV_per_atom": 46, "magnetic_order": "ferromagnetic", "kind_of_order_is_decided_in_this_method": false}, "notes_on_the_results": {"notes": ["By Löwdin's projections, Cu's d orbitals hold 9.92 electrons, and dxy + dx²−y² − (dxz + dyz)/2 − dz² is +0.02, with z along the axis of Vzz. These counts move charge from anions to cations, so they compare only between sites with like neighbours, and to about 0.03 electron. A positive imbalance makes Vzz more positive, but uneven p orbitals, which aren't counted, often outweigh it.", "Where the asymmetry is near 1, Vzz's sign and axis say little.", "The remaining notes are on the crystal's structure and ground state.", "The magnetic order is undecided, since the lowest states are too close to rank with confidence. The spins lie 8.4 Å or more apart and hardly couple, so they would be paramagnetic at all but the lowest temperatures.", "The electrons with a U may settle in several states, and this is the lowest that a search found in this cell."]}, "run_times": {"this_property": ["r²SCAN+U single point with electric field gradients (64 atoms, 96 k-points, spin-polarised): 86 s on 16 vCPUs (Intel Xeon).", "r²SCAN+U single point (64 atoms, 96 k-points, spin-polarised): 2.6 min on 16 vCPUs (Intel Xeon).", "Together these used 65 vCPU-minutes."]}}